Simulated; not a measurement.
{"formula": "KHf2N3", "space_group": "Cmcm", "property": "Bader charges", "method": {"name": "r²SCAN, with Bader's analysis of the density", "program": "our DFT code", "known_error": "In our tests on over 100 crystals, our DFT code's and VASP's mean charges of an element differed by 0.01 e in the median, and by about 0.3 e at most, in perchlorates, where our DFT code's match a calculation with all the electrons."}, "notes": ["Sites are numbered by element in the order of the structure's list, and are given only where an element's atoms differ by 0.05 e or more.", "A Bader charge is not an oxidation state: in a salt it's usually smaller, and in an alloy it also counts how the atoms share the space.", "Our own script averages the atoms' charges, and gives any maximum of the density on a bond between two like atoms of a non-metal or metalloid to those atoms.", "The values leave out spin–orbit coupling.", "The remaining notes are on the crystal's structure and ground state.", "The gap in r²SCAN is typically 20 to 30% too narrow, by our tests."], "structure": {"cell": {"a": 11.034, "b": 7.636, "c": 4.452}, "sites": [["K", "4c", 0, 0.1184, 0.25], ["Hf", "8g", 0.1725, 0.647, 0.25], ["N", "4c", 0, 0.7176, 0.25], ["N", "8g", 0.2086, 0.3677, 0.25]], "relaxed_in": "r²SCAN", "starting_structure": "a calculated one, made by putting other elements into a structure from the Materials Project or the Crystallography Open Database and relaxing it with the learned potential PET-OMat"}, "values": {"mean_charges_e": {"K": 0.76, "Hf": 2.32, "N": -1.8}, "charges_of_unlike_sites_e": {"N1": -1.72, "N2": -1.85}, "mean_basin_volumes_Å3": {"K": 17.4, "Hf": 12.1, "N": 17.4}}, "ground_state": {"method": "r²SCAN", "program": "our DFT code", "energy_above_hull_meV_per_atom": 149, "magnetic_order": "none"}, "notes_on_the_results": {"notes": ["The remaining notes are on the crystal's structure and ground state.", "The crystal lies 149 meV per atom above another structure of this formula, one from our own calculations in space group P-3m1."]}, "run_times": {"this_property": ["Our DFT code, r²SCAN single point with Bader charges (12 atoms, 224 k-points): 30 s on 4 vCPUs (Intel Xeon)."]}}